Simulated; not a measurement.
{"formula": "CuZn2InSe4", "space_group": "I-42m", "property": "orbital make-up of the electronic states", "method": {"name": "r²SCAN, with Löwdin's projections of the states", "program": "our DFT code", "known_error": "In our tests on 61 crystals, our DFT code and VASP agreed within 0.05 eV on a centre and 1 point on a share nine times in ten, but another choice of orbitals often changes a share by 10 to 60% of itself, and typically moves a centre by 0.1 eV, or by 0.3 for an early metal's d and 0.7 for a metal's p."}, "notes": ["Our DFT code projects the states on free atoms' orbitals, made orthogonal by Löwdin's method, and our own script averages over energy, so counts and shares are approximate.", "A shell's centre is the mean energy of the middle 80% of its filled states, over all its element's atoms, and its marks are the means around their 10% and 90% points. Its count includes its share of the bonds, so a formally empty shell has one too.", "In our tests against measurement (in arXiv:1505.05245 and arXiv:2007.11150), r²SCAN put the d states of Zn and Cd 1.6 to 3.2 eV too high.", "Energies are from the valence-band top, and states are counted down to −12 eV, or −17 for Zn 3d, In 5s, In 5p and Se 4p. A shell may have gaps between its marks, so its centre is a mean and needn't be a level. Weight in a distant band can pull a mark far out, and the centre too.", "The shares of the highest filled and the lowest empty state are means over any states that are degenerate with them. Those within 0.3 eV can differ, since a flatter band nearby can outweigh that state.", "These states are calculated without spin–orbit coupling, which would split In 5p and Se 4p.", "The remaining notes are on the crystal's structure and ground state.", "r²SCAN puts Cu's and Ag's filled d levels too high, so such a compound's gap is typically 0.6 to 1.1 eV too narrow, and can close."], "caution": "Some of these results are doubtful; see the notes after them.", "values": {"filled_shells": {"Cu 3d": {"electrons_per_atom": 9.8, "centre_eV": -1.4, "lower_mark_eV": -3.1, "upper_mark_eV": -0.5}, "Zn 3d": {"electrons_per_atom": 10.0, "centre_eV": -7.11, "lower_mark_eV": -7.3, "upper_mark_eV": -6.7}, "In 5s": {"electrons_per_atom": 1.0, "centre_eV": -6.72, "lower_mark_eV": -13.5, "upper_mark_eV": -3.7}, "In 5p": {"electrons_per_atom": 1.6, "centre_eV": null, "lower_mark_eV": null, "upper_mark_eV": -1.9}, "Se 4p": {"electrons_per_atom": 4.9, "centre_eV": -3.32, "lower_mark_eV": -5.9, "upper_mark_eV": -1.2}}, "shares_within_0.3_eV_of_the_valence_band_top_percent": {"Se 4p": 50, "Cu 3d": 45, "Zn 3d": 1, "In 5p": 1, "the rest": 3}, "shares_within_0.3_eV_of_the_conduction_band_bottom_percent": {"In 5s": 19, "Se 4p": 19, "Cu 3d": 2, "the rest": 59}, "shares_of_the_highest_filled_state_percent": {"Se 4p": 56, "Cu 3d": 39, "Zn 3d": 2, "the rest": 3}, "shares_of_the_lowest_empty_state_percent": {"In 5s": 21, "Se 4p": 9, "Cu 3d": 1, "the rest": 69}}, "structure": {"cell": {"a": 5.734, "c": 11.498}, "sites": [["Cu", "2a", 0, 0, 0], ["Zn", "4d", 0, 0.5, 0.25], ["In", "2b", 0, 0, 0.5], ["Se", "8i", 0.2356, 0.2356, 0.1284]], "relaxed_in": "r²SCAN", "starting_structure": "a calculated one from the Materials Project"}, "ground_state": {"method": "r²SCAN", "program": "our DFT code", "energy_above_hull_meV_per_atom": 5, "magnetic_order": "none"}, "notes_on_the_results": {"notes": ["Part of In 5p lies far down, among the s bands, which pull its lower mark down to −13.5 eV, and can pull its centre too, which comes out at −6.12 eV, so neither is given as a value.", "At the conduction-band bottom the band is so light that few k-points lie near it, so the shares within 0.3 eV of it may be off by 10 points.", "The rest of the states lies in shells that aren't named, such as most elements' outer s, or in no orbital, as between the atoms. At the conduction-band bottom it is so large that the named shells are a poor description. Most metals' empty p shells aren't projected on, so their neighbours' counts and shares take in part of that weight."]}, "run_times": {"this_property": ["Our DFT code, r²SCAN single point with density of states (8 atoms, 6×6×6 k-mesh, 11×11×11 k-mesh for the density of states): 31 s on 16 vCPUs (AMD EPYC)."]}}